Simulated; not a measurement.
{"formula": "CsNaLiP", "space_group": "R3m", "property": "effective masses", "method": {"name": "r²SCAN+rVV10 without spin–orbit coupling or phonons, as the bare bands' conductivity masses, averaged over each edge's carriers at 300 K", "program": "The DFT code and BoltzTraP2 26.3.1"}, "notes": ["A carrier's mass is the harmonic mean over directions.", "The distance to the next band is the least at one k-point, among the states within 0.1 eV of the edge.", "Spin–orbit coupling splits a degenerate valence top, and can make the holes' density-of-states mass lighter.", "Coordinates of k are in the reciprocal axes of the conventional cell."], "caution": "Some of these results are doubtful; see the notes after them.", "structure": {"cell": {"a": 4.618, "c": 19.536}, "sites": [["Cs", "3a", 0, 0, 0], ["Na", "3a", 0, 0, 0.1776], ["Li", "3a", 0, 0, 0.464], ["P", "3a", 0, 0, 0.7972]], "relaxed_in": "r²SCAN+rVV10", "starting_structure": "a calculated one from the Alexandria database"}, "values": {"electron_mass_mₑ": 0.22, "electron_masses_by_direction_mₑ": {"in the ab plane": 0.23, "along c": 0.21}, "electron_density_of_states_mass_mₑ": 0.2, "effective_density_of_conduction_states_at_300_K_per_cm3": 2.3e+18, "conduction_bottom_at": "Γ", "distance_to_the_next_conduction_band_eV": 3.39, "hole_mass_mₑ": 1.3, "hole_masses_by_direction_mₑ": {"in the ab plane": 0.87, "along c": 20}, "hole_density_of_states_mass_mₑ": 3.3, "effective_density_of_valence_states_at_300_K_per_cm3": 1.5e+20, "valence_top_at": "zone-boundary point k = (0, 0, 1.5)", "distance_to_the_next_valence_band_eV": 0.0}, "ground_state": {"method": "r²SCAN+rVV10", "program": "dft", "energy_above_hull_meV_per_atom": 62, "magnetic_order": "none"}, "notes_on_the_results": {"notes": ["Two bands meet at the valence top, to within 5 meV.", "The gap of these bands, 0.41 eV, is well under HSE06's with spin–orbit coupling, 0.71, so a light band's mass is probably too light.", "The remaining notes are on the crystal's structure and ground state.", "In r²SCAN+rVV10, a gap as narrow as this crystal's is often half the real one, or less."], "on_the_method": {"known_error": "These bands' gap is far from HSE06's, which our tests don't cover, and a light band's mass can then be off by a factor of two or more."}}, "run_times": {"this_property": ["r²SCAN+rVV10 single point with band energies, 4 runs (4 atoms, 196 k-points): from 8 s (bands at 158 k-points) to 18 s (bands at 221 k-points) on 4 vCPUs (Intel Xeon), summing to 46 s.", "r²SCAN+rVV10 single point with band energies, 2 runs (4 atoms, 196 k-points, bands at 320 k-points): 3 to 7 s each on 16 vCPUs.", "BoltzTraP2, band interpolation and Boltzmann transport (4 atoms, 3 bands, 536 irreducible k-points): 27 s on 4 vCPUs (Intel Xeon).", "Together these used 7.5 vCPU-minutes."]}}